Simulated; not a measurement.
{"material": "Ta₃Sb on c-BN(001)", "family": "contacts to nitride semiconductors", "design": {"semiconductor": "c-BN", "face": "(001)", "contact": "Ta3Sb"}, "name": "Ta₃Sb on c-BN(001)", "semiconductor": "c-BN", "semiconductor_face": "(001)", "contact": "Ta3Sb", "contact_structure": "relaxed from COD 1538657", "contact_space_group": "Pm-3n", "spin": "none, so any magnetic order is left out", "terminating_element": null, "segregated_element": null, "method": "Periodic cells of alternating semiconductor and contact, each with two interfaces and its own orientation of the contact, which takes the strain. The learned potential PET-MAD chose each cell's endings and arrangement. Our DFT code then relaxed all but the semiconductor's middle in r²SCAN (PAW, 480 eV). A barrier joins r²SCAN's Fermi level to the bulk's HSE06 band edges through the electrostatic potential in that middle, with spin–orbit coupling in the valence edge. It and the interface energy are means of the cell's two interfaces. The interface energy is against the bulk semiconductor and the strained contact, whose strain energy is the learned potential's, at the chemical potentials given, which are in the middle of any range that is left free, and against the pure element for any added atoms. That with no reservoir has each cell at the potentials that favour it least, of those that the two crystals allow. A relaxation has settled once its forces are under 0.12 eV/Å and the next step promises under 0.03 eV, or once they are under 0.35 eV/Å and two steps have gained under 0.03 eV.", "check_against_measurements": {"summary": "This method failed its comparison with measurements on such contacts. Against published electron barriers of 13 contacts on GaN and AlN, it was 1.16 eV off (root mean square), though studies of n-type and p-type layers differ by more than that among themselves. Within one study, the difference between two contacts was 1.00 eV off, which is worse than the 0.42 eV of predicting none. AlGaN₂, BN, most compounds and interface energies are unchecked. That comparison came before the search was made to favour stoichiometric faces, and a rerun of most of its cases was still worse than predicting none. The calculated gaps of GaN and AlN are 3.15 and 5.61 eV, against a measured 3.43 (Liu et al., MRS Proceedings) and 6.02 (Physical Review B 82, 075208, 2010). So these values are this method's, and aren't known to be a real contact's.", "properties": {}}, "notes": ["every interface is clean and at 0 K; the search lets the outer 3 to 4 Å of each crystal mix, which for a reactive metal can take up most or all of the contact, as that may be only 11 Å thick", "the search is short and can miss the lowest arrangement, and the barriers have no image lowering or band bending", "the k-mesh is shifted to leave out the zone's centre, so states at a band's very edge aren't sampled; a negative barrier means that the Fermi level lies in the band, and its size is rough", "VASP supplied the band edges' small steps from the k-mesh to the true extrema, and the spin–orbit shift", "in choosing the cells, any more or less N than a stoichiometric face has was priced at whichever end of the semiconductor's range of chemical potentials favours it least"], "electron_barrier_eV": 3.5, "hole_barrier_eV": 2.28, "hse06_band_gap_eV": 5.78, "interface_energy_J_per_m2": 3.43, "interface_energy_with_no_reservoir_J_per_m2": 3.78, "values_are": "means over the cells", "cells_without_a_result": 0, "barrier_standard_error_eV": 0.19, "barrier_standard_error_is": "from the 0.27 eV by which such a contact's cells usually scatter", "chemical_potentials_against_the_elements_eV": {"B": -1.32, "N": -1.32, "Ta": -0.11, "Sb": -0.33}, "cells": [{"contact_face": "(110)", "contact_strains_percent": [2.9, -3.0], "area_angstrom2": 39.2, "formula": "B57N58Sb6Ta20", "electron_barrier_eV": 3.34, "hole_barrier_eV": 2.45, "interface_energy_J_per_m2": 3.5, "rough_electron_barriers_at_the_semiconductors_upper_and_lower_faces_from_the_field_in_its_middle_eV": [3.27, 3.4], "k_mesh": [6, 4, 1], "largest_force_eV_per_angstrom": 0.242, "relaxation_settled": true, "thickest_mixed_layer_angstrom": 0.0, "contact_atoms": 26, "contact_atoms_over_3.6_angstrom_from_the_semiconductors": 14, "structure_from_the_learned_potential": {"lattice_angstrom": [[5.11, 0.0, 0.0], [0.0, 7.665, 0.0], [2.01, 3.06, 29.68]], "species": ["Ta", "Ta", "Sb", "Sb", "Ta", "Ta", "Ta", "Ta", "B", "B", "N", "N", "N", "N", "N", "N", "B", "B", "B", "B", "B", "B", "N", "N", "N", "N", "N", "N", "B", "B", "B", "B", "B", "B", "N", "N", "N", "N", "N", "N", "B", "B", "B", "B", "B", "B", "N", "N", "N", "N", "N", "N", "B", "B", "B", "B", "B", "B", "N", "N", "N", "N", "N", "N", "B", "B", "B", "B", "B", "B", "N", "N", "N", "N", "N", "N", "B", "B", "B", "B", "B", "B", "N", "N", "N", "N", "N", "N", "B", "B", "B", "B", "B", "B", "N", "N", "N", "N", "N", "N", "B", "B", "B", "B", "B", "B", "N", "N", "N", "N", "N", "N", "B", "B", "B", "B", "B", "B", "N", "N", "N", "B", "N", "Ta", "Ta", "Ta", "Ta", "Sb", "Sb", "Ta", "Ta", "Ta", "Ta", "Ta", "Ta", "Sb", "Sb", "Ta", "Ta", "Ta", "Ta"], "cartesian_positions_angstrom": [[3.908, 4.811, -12.079], [1.355, 2.874, -12.077], [3.917, 1.871, -11.324], [1.361, 5.815, -11.318], [3.939, 6.716, -9.897], [1.386, 0.954, -9.895], [2.58, 3.85, -9.527], [0.024, 3.818, -9.526], [3.675, 1.166, -8.873], [1.128, 6.502, -8.871], [1.284, 2.526, -8.206], [3.838, 5.151, -8.204], [3.824, 2.493, -8.182], [1.273, 5.17, -8.185], [3.84, 0.035, -7.99], [1.282, 7.634, -7.989], [0.02, 2.536, -7.251], [2.574, 5.135, -7.247], [5.084, 5.123, -7.238], [2.525, 2.545, -7.24], [5.11, 0.014, -7.14], [2.555, 7.659, -7.14], [5.108, 3.83, -6.344], [2.556, 3.835, -6.343], [0.008, 1.302, -6.287], [5.11, 6.372, -6.295], [2.55, 1.301, -6.294], [2.559, 6.369, -6.282], [1.276, 3.838, -5.421], [3.836, 3.825, -5.417], [3.829, 1.299, -5.397], [1.272, 6.371, -5.39], [3.842, 6.368, -5.393], [1.284, 1.294, -5.389], [1.278, 2.569, -4.508], [3.83, 2.563, -4.502], [3.834, 5.095, -4.508], [1.271, 5.1, -4.508], [1.276, -0.001, -4.51], [3.832, 0.0, -4.52], [2.557, 0.006, -3.61], [2.553, 2.564, -3.602], [2.554, 5.096, -3.606], [5.108, -0.006, -3.61], [5.112, 2.568, -3.604], [5.108, 5.103, -3.601], [2.555, 1.278, -2.71], [2.555, 3.832, -2.71], [2.555, 6.387, -2.71], [5.11, 1.278, -2.71], [5.11, 3.832, -2.71], [5.11, 6.387, -2.71], [3.832, 6.387, -1.807], [3.832, 1.278, -1.807], [3.832, 3.832, -1.807], [1.278, 6.387, -1.807], [1.278, 1.278, -1.807], [1.278, 3.832, -1.807], [3.832, 7.665, -0.903], [3.832, 2.555, -0.903], [3.832, 5.11, -0.903], [1.278, 7.665, -0.903], [1.278, 2.555, -0.903], [1.278, 5.11, -0.903], [0.0, 5.11, 0.0], [0.0, 0.0, 0.0], [0.0, 2.555, 0.0], [2.555, 5.11, 0.0], [2.555, 0.0, 0.0], [2.555, 2.555, 0.0], [0.0, 6.387, 0.903], [0.0, 1.278, 0.903], [0.0, 3.832, 0.903], [2.555, 6.387, 0.903], [2.555, 1.278, 0.903], [2.555, 3.832, 0.903], [1.278, 3.832, 1.807], [1.278, 6.387, 1.807], [1.278, 1.278, 1.807], [3.832, 3.832, 1.807], [3.832, 6.387, 1.807], [3.832, 1.278, 1.807], [1.278, 5.11, 2.71], [1.278, 7.665, 2.71], [1.278, 2.555, 2.71], [3.832, 5.11, 2.71], [3.832, 7.665, 2.71], [3.832, 2.555, 2.71], [2.552, 2.558, 3.604], [2.555, 5.11, 3.604], [2.557, -0.008, 3.606], [0.005, 2.551, 3.601], [0.002, 5.115, 3.605], [-0.002, -0.015, 3.61], [0.022, 3.844, 4.5], [5.109, 1.26, 4.509], [2.56, 3.843, 4.509], [2.55, 1.268, 4.506], [2.55, 6.381, 4.524], [5.104, 6.375, 4.539], [3.863, 3.856, 5.384], [3.827, 1.286, 5.388], [1.271, 1.276, 5.392], [1.287, 3.84, 5.411], [3.816, 6.368, 5.435], [1.279, 6.373, 5.431], [3.874, 2.59, 6.244], [1.297, 2.52, 6.274], [3.765, 7.662, 6.33], [1.212, 0.014, 6.357], [1.315, 5.129, 6.36], [3.857, 5.095, 6.374], [2.609, 2.698, 7.115], [2.478, 0.051, 7.124], [0.037, 2.587, 7.178], [2.598, 4.766, 7.232], [4.989, 7.654, 7.304], [0.062, 5.145, 7.336], [0.242, 3.829, 8.052], [4.797, 1.335, 8.128], [4.978, 6.444, 8.224], [3.196, 1.507, 8.416], [2.492, 0.132, 8.564], [2.18, 3.544, 9.204], [4.681, 2.906, 9.683], [3.376, 6.132, 9.718], [0.772, 0.068, 9.843], [0.784, 5.132, 11.105], [3.327, 1.049, 11.266], [3.345, 4.108, 11.982], [0.822, 2.061, 12.014], [4.65, 6.884, 12.976], [2.091, 6.873, 12.978], [3.381, 2.175, 13.9], [0.817, 4.002, 13.862], [0.819, 1.164, 14.798], [3.376, 4.976, 14.812], [3.371, 0.138, 15.681], [0.82, 6.002, 15.683], [4.653, 3.069, 16.648], [2.097, 3.066, 16.647]]}, "structure_relaxed_in_r2scan": {"lattice_angstrom": [[5.11, 0.0, 0.0], [0.0, 7.665, 0.0], [2.125, 3.052, 29.699]], "species": ["Ta", "Ta", "Sb", "Sb", "Ta", "Ta", "Ta", "Ta", "B", "B", "N", "N", "N", "N", "N", "N", "B", "B", "B", "B", "B", "B", "N", "N", "N", "N", "N", "N", "B", "B", "B", "B", "B", "B", "N", "N", "N", "N", "N", "N", "B", "B", "B", "B", "B", "B", "N", "N", "N", "N", "N", "N", "B", "B", "B", "B", "B", "B", "N", "N", "N", "N", "N", "N", "B", "B", "B", "B", "B", "B", "N", "N", "N", "N", "N", "N", "B", "B", "B", "B", "B", "B", "N", "N", "N", "N", "N", "N", "B", "B", "B", "B", "B", "B", "N", "N", "N", "N", "N", "N", "B", "B", "B", "B", "B", "B", "N", "N", "N", "N", "N", "N", "B", "B", "B", "B", "B", "B", "N", "N", "N", "B", "N", "Ta", "Ta", "Ta", "Ta", "Sb", "Sb", "Ta", "Ta", "Ta", "Ta", "Ta", "Ta", "Sb", "Sb", "Ta", "Ta", "Ta", "Ta"], "cartesian_positions_angstrom": [[3.794, 4.766, -12.041], [1.236, 2.898, -12.036], [3.795, 1.853, -11.289], [1.238, 5.81, -11.279], [3.798, 6.695, -9.924], [1.25, 0.961, -9.924], [2.542, 3.827, -9.519], [-0.014, 3.833, -9.517], [3.875, 1.196, -8.909], [1.323, 6.472, -8.903], [1.272, 2.525, -8.23], [3.828, 5.14, -8.233], [3.833, 2.498, -8.155], [1.279, 5.168, -8.154], [3.835, 0.029, -8.025], [1.279, 7.638, -8.021], [0.018, 2.545, -7.248], [2.574, 5.12, -7.248], [5.094, 5.127, -7.254], [2.539, 2.54, -7.254], [5.112, -0.005, -7.18], [2.558, 7.669, -7.181], [5.113, 3.837, -6.346], [2.552, 3.829, -6.347], [0.007, 1.291, -6.305], [5.099, 6.372, -6.301], [2.548, 1.293, -6.305], [2.566, 6.374, -6.304], [1.278, 3.836, -5.426], [3.832, 3.829, -5.432], [3.833, 1.289, -5.414], [1.279, 6.378, -5.414], [3.831, 6.383, -5.403], [1.277, 1.29, -5.412], [1.277, 2.561, -4.511], [3.831, 2.561, -4.517], [3.833, 5.102, -4.516], [1.276, 5.107, -4.515], [1.276, 0.003, -4.517], [3.832, 0.006, -4.507], [2.551, -0.0, -3.613], [2.556, 2.559, -3.612], [2.556, 5.106, -3.614], [5.113, -0.0, -3.613], [5.108, 2.559, -3.613], [5.108, 5.106, -3.612], [2.555, 1.278, -2.71], [2.555, 3.832, -2.71], [2.555, 6.387, -2.71], [5.11, 1.278, -2.71], [5.11, 3.832, -2.71], [5.11, 6.387, -2.71], [3.832, 6.387, -1.807], [3.832, 1.278, -1.807], [3.832, 3.832, -1.807], [1.278, 6.387, -1.807], [1.278, 1.278, -1.807], [1.278, 3.832, -1.807], [3.832, 7.665, -0.903], [3.832, 2.555, -0.903], [3.832, 5.11, -0.903], [1.278, 7.665, -0.903], [1.278, 2.555, -0.903], [1.278, 5.11, -0.903], [0.0, 5.11, 0.0], [0.0, 0.0, 0.0], [0.0, 2.555, 0.0], [2.555, 5.11, 0.0], [2.555, 0.0, 0.0], [2.555, 2.555, 0.0], [0.0, 6.387, 0.903], [0.0, 1.278, 0.903], [0.0, 3.832, 0.903], [2.555, 6.387, 0.903], [2.555, 1.278, 0.903], [2.555, 3.832, 0.903], [1.278, 3.832, 1.807], [1.278, 6.387, 1.807], [1.278, 1.278, 1.807], [3.832, 3.832, 1.807], [3.832, 6.387, 1.807], [3.832, 1.278, 1.807], [1.278, 5.11, 2.71], [1.278, 7.665, 2.71], [1.278, 2.555, 2.71], [3.832, 5.11, 2.71], [3.832, 7.665, 2.71], [3.832, 2.555, 2.71], [2.554, 2.562, 3.61], [2.552, 5.11, 3.612], [2.555, -0.006, 3.612], [0.002, 2.556, 3.605], [0.004, 5.114, 3.611], [-0.002, -0.009, 3.614], [0.015, 3.846, 4.502], [5.102, 1.268, 4.501], [2.56, 3.845, 4.516], [2.545, 1.272, 4.502], [2.544, 6.383, 4.526], [5.104, 6.379, 4.539], [3.862, 3.847, 5.398], [3.826, 1.281, 5.388], [1.26, 1.27, 5.398], [1.28, 3.84, 5.419], [3.809, 6.364, 5.442], [1.279, 6.377, 5.449], [3.868, 2.581, 6.25], [1.291, 2.523, 6.276], [3.771, 7.656, 6.318], [1.22, 0.016, 6.364], [1.325, 5.129, 6.37], [3.857, 5.088, 6.372], [2.601, 2.62, 7.118], [2.487, 0.098, 7.136], [0.029, 2.589, 7.172], [2.606, 4.81, 7.241], [4.98, 7.649, 7.304], [0.06, 5.134, 7.336], [0.22, 3.819, 8.056], [4.788, 1.338, 8.144], [4.978, 6.441, 8.232], [3.151, 1.479, 8.386], [2.494, 0.099, 8.592], [2.19, 3.566, 9.225], [4.678, 2.893, 9.672], [3.365, 6.133, 9.702], [0.765, 0.081, 9.835], [0.802, 5.118, 11.128], [3.338, 1.025, 11.286], [3.361, 4.062, 11.98], [0.827, 2.037, 12.034], [4.65, 6.86, 13.019], [2.09, 6.869, 13.028], [3.377, 2.164, 13.913], [0.818, 3.972, 13.864], [0.808, 1.161, 14.844], [3.371, 4.944, 14.847], [3.362, 0.126, 15.705], [0.811, 5.983, 15.69], [4.641, 3.046, 16.69], [2.086, 3.052, 16.686]]}}, {"contact_face": "(100)", "contact_strains_percent": [-3.0, -3.0], "area_angstrom2": 26.1, "formula": "B35N36Sb6Ta18", "electron_barrier_eV": 3.67, "hole_barrier_eV": 2.11, "interface_energy_J_per_m2": 3.35, "rough_electron_barriers_at_the_semiconductors_upper_and_lower_faces_from_the_field_in_its_middle_eV": [3.56, 3.79], "k_mesh": [6, 6, 1], "largest_force_eV_per_angstrom": 0.343, "relaxation_settled": true, "thickest_mixed_layer_angstrom": 0.0, "contact_atoms": 24, "contact_atoms_over_3.6_angstrom_from_the_semiconductors": 16, "structure_from_the_learned_potential": {"lattice_angstrom": [[5.11, 0.0, 0.0], [0.0, 5.11, 0.0], [2.544, 2.261, 32.609]], "species": ["Ta", "Ta", "Sb", "Ta", "Sb", "Ta", "Ta", "B", "B", "N", "N", "N", "N", "B", "B", "B", "B", "N", "N", "N", "N", "B", "B", "B", "B", "N", "N", "N", "N", "B", "B", "B", "B", "N", "N", "N", "N", "B", "B", "B", "B", "N", "N", "N", "N", "B", "B", "B", "B", "N", "N", "N", "N", "B", "B", "B", "B", "N", "N", "N", "N", "B", "B", "B", "B", "N", "N", "N", "N", "B", "B", "B", "B", "N", "N", "N", "N", "B", "Ta", "Ta", "Sb", "Ta", "Ta", "Sb", "Ta", "Ta", "Ta", "Ta", "Ta", "Sb", "Ta", "Sb", "Ta", "Ta", "Ta"], "cartesian_positions_angstrom": [[3.838, 3.828, -11.126], [3.835, 1.295, -11.117], [1.282, 2.563, -10.853], [1.279, 0.005, -9.415], [3.834, 5.107, -8.717], [0.011, 2.551, -8.08], [2.551, 2.552, -8.076], [2.167, 0.0, -7.049], [0.382, -0.0, -7.048], [2.537, 3.847, -6.314], [0.017, 3.846, -6.314], [2.537, 1.264, -6.314], [0.018, 1.265, -6.313], [3.833, 3.838, -5.444], [3.833, 1.271, -5.444], [1.278, 3.8, -5.399], [1.278, 1.31, -5.398], [3.832, 2.554, -4.529], [3.833, -0.0, -4.511], [1.278, -0.0, -4.5], [1.278, 2.555, -4.492], [2.563, 2.555, -3.608], [2.558, 0.0, -3.609], [5.104, 2.555, -3.608], [5.11, 0.0, -3.609], [2.555, 3.832, -2.71], [2.555, 1.278, -2.71], [5.11, 3.832, -2.71], [5.11, 1.278, -2.71], [3.832, 1.278, -1.807], [3.832, 3.832, -1.807], [1.278, 1.278, -1.807], [1.278, 3.832, -1.807], [3.832, 2.555, -0.903], [3.832, 5.11, -0.903], [1.278, 2.555, -0.903], [1.278, 5.11, -0.903], [0.0, 0.0, 0.0], [0.0, 2.555, 0.0], [2.555, 0.0, 0.0], [2.555, 2.555, 0.0], [0.0, 1.278, 0.903], [0.0, 3.832, 0.903], [2.555, 1.278, 0.903], [2.555, 3.832, 0.903], [1.278, 3.832, 1.807], [1.278, 1.278, 1.807], [3.832, 3.832, 1.807], [3.832, 1.278, 1.807], [1.278, 5.11, 2.71], [1.278, 2.555, 2.71], [3.832, 5.11, 2.71], [3.832, 2.555, 2.71], [2.555, 2.556, 3.611], [2.556, -0.0, 3.606], [0.001, 2.556, 3.611], [0.0, 0.0, 3.606], [2.556, 1.271, 4.507], [5.11, 1.271, 4.506], [2.555, 3.839, 4.516], [5.111, 3.84, 4.515], [1.279, 1.262, 5.4], [3.834, 1.271, 5.403], [3.834, 3.84, 5.412], [1.279, 3.848, 5.414], [1.279, 2.539, 6.275], [3.834, 2.548, 6.286], [3.832, 0.01, 6.331], [1.277, 0.016, 6.34], [0.028, 2.541, 7.176], [2.532, 2.541, 7.175], [2.587, 0.017, 7.272], [5.079, 0.016, 7.273], [0.034, 3.802, 8.078], [2.527, 3.804, 8.078], [2.555, 1.318, 8.159], [0.002, 1.316, 8.16], [1.281, 3.794, 8.933], [3.833, 2.577, 9.278], [1.278, 1.115, 9.82], [3.836, 4.987, 10.984], [1.277, 3.569, 11.16], [3.831, 2.372, 12.175], [1.274, 2.214, 13.627], [2.563, 4.794, 13.686], [5.094, 4.791, 13.692], [3.83, 2.273, 14.932], [1.271, 0.983, 16.291], [1.27, 3.527, 16.248], [3.825, 4.818, 16.331], [3.828, 2.262, 17.639], [1.272, 2.274, 18.896], [2.557, 4.825, 18.991], [5.096, 4.823, 18.99], [3.828, 2.268, 20.347]]}, "structure_relaxed_in_r2scan": {"lattice_angstrom": [[5.11, 0.0, 0.0], [0.0, 5.11, 0.0], [2.551, 2.258, 32.726]], "species": ["Ta", "Ta", "Sb", "Ta", "Sb", "Ta", "Ta", "B", "B", "N", "N", "N", "N", "B", "B", "B", "B", "N", "N", "N", "N", "B", "B", "B", "B", "N", "N", "N", "N", "B", "B", "B", "B", "N", "N", "N", "N", "B", "B", "B", "B", "N", "N", "N", "N", "B", "B", "B", "B", "N", "N", "N", "N", "B", "B", "B", "B", "N", "N", "N", "N", "B", "B", "B", "B", "N", "N", "N", "N", "B", "B", "B", "B", "N", "N", "N", "N", "B", "Ta", "Ta", "Sb", "Ta", "Ta", "Sb", "Ta", "Ta", "Ta", "Ta", "Ta", "Sb", "Ta", "Sb", "Ta", "Ta", "Ta"], "cartesian_positions_angstrom": [[3.831, 3.834, -11.17], [3.83, 1.281, -11.155], [1.275, 2.557, -10.933], [1.274, 0.006, -9.452], [3.829, 5.098, -8.748], [-0.009, 2.544, -8.07], [2.557, 2.546, -8.07], [2.188, -0.002, -7.048], [0.361, -0.002, -7.048], [2.531, 3.844, -6.322], [0.015, 3.846, -6.322], [2.53, 1.26, -6.319], [0.016, 1.259, -6.318], [3.828, 3.84, -5.454], [3.828, 1.273, -5.45], [1.273, 3.792, -5.407], [1.273, 1.317, -5.404], [3.829, 2.558, -4.538], [3.834, 0.001, -4.52], [1.278, -0.001, -4.504], [1.271, 2.555, -4.492], [2.559, 2.555, -3.615], [2.557, 0.0, -3.618], [5.096, 2.555, -3.612], [5.11, -0.0, -3.617], [2.555, 3.832, -2.71], [2.555, 1.278, -2.71], [5.11, 3.832, -2.71], [5.11, 1.278, -2.71], [3.832, 1.278, -1.807], [3.832, 3.832, -1.807], [1.278, 1.278, -1.807], [1.278, 3.832, -1.807], [3.832, 2.555, -0.903], [3.832, 5.11, -0.903], [1.278, 2.555, -0.903], [1.278, 5.11, -0.903], [0.0, 0.0, 0.0], [0.0, 2.555, 0.0], [2.555, 0.0, 0.0], [2.555, 2.555, 0.0], [0.0, 1.278, 0.903], [0.0, 3.832, 0.903], [2.555, 1.278, 0.903], [2.555, 3.832, 0.903], [1.278, 3.832, 1.807], [1.278, 1.278, 1.807], [3.832, 3.832, 1.807], [3.832, 1.278, 1.807], [1.278, 5.11, 2.71], [1.278, 2.555, 2.71], [3.832, 5.11, 2.71], [3.832, 2.555, 2.71], [2.555, 2.556, 3.611], [2.556, -0.002, 3.607], [0.0, 2.554, 3.611], [-0.001, -0.004, 3.606], [2.556, 1.27, 4.503], [5.109, 1.268, 4.503], [2.555, 3.839, 4.516], [5.108, 3.837, 4.515], [1.278, 1.266, 5.405], [3.832, 1.272, 5.414], [3.832, 3.845, 5.424], [1.276, 3.849, 5.419], [1.277, 2.54, 6.28], [3.832, 2.55, 6.305], [3.83, 0.014, 6.34], [1.275, 0.021, 6.341], [0.035, 2.551, 7.179], [2.519, 2.549, 7.179], [2.582, 0.016, 7.264], [5.079, 0.018, 7.264], [0.034, 3.814, 8.071], [2.519, 3.812, 8.07], [2.548, 1.309, 8.168], [0.006, 1.31, 8.169], [1.277, 3.804, 8.905], [3.832, 2.593, 9.247], [1.277, 1.11, 9.823], [3.831, 4.973, 11.021], [1.276, 3.504, 11.129], [3.828, 2.371, 12.133], [1.272, 2.179, 13.652], [2.561, 4.771, 13.689], [5.094, 4.771, 13.692], [3.827, 2.271, 14.945], [1.271, 0.98, 16.324], [1.271, 3.512, 16.291], [3.826, 4.811, 16.358], [3.826, 2.257, 17.675], [1.271, 2.264, 18.944], [2.564, 4.817, 19.032], [5.089, 4.817, 19.031], [3.826, 2.258, 20.388]]}}], "notes_on_the_results": {"notes": ["the search could add or remove atoms at the chemical potentials given, as if from a reservoir, and the interface energy includes what that gained; had the two crystals been their only source, with pure elements left over, the same cells would give 3.78 J/m², or less if those elements reacted in turn"]}, "run_times": ["structure search with the learned potential PET-MAD, 2 runs (95 to 141 atoms): 613 to 935 s each on 16 vCPUs (AMD EPYC, Intel Xeon).", "r²SCAN relaxation in our DFT code, 2 runs (95 to 141 atoms): 144 to 393 s each on 16 vCPUs (AMD EPYC, Intel Xeon).", "r²SCAN single point in our DFT code (141 atoms): 443 s on 16 vCPUs (Intel Xeon).", "r²SCAN single point in our DFT code (95 atoms): 53 s on 16 vCPUs (AMD EPYC)."]}